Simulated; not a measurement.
{"formula": "PuNi5", "space_group": "P6/mmm", "property": "a calculation that gave no result", "of": {"calculation": "the Raman spectrum"}, "method": {"name": "the Raman spectrum, for the crystal as relaxed in r²SCAN", "program": "dft"}, "notes": ["The remaining notes are on the crystal's structure and ground state.", "A partly filled 5f shell has several states in r²SCAN, and a calculation can end in one that is up to 0.1 eV per atom above the lowest, with another gap and another ranking of the magnetic orders. In our tests, r²SCAN's volumes for metals with moments on plutonium ran from 6% too small to 10% too large.", "The ground state's moments on plutonium are the spins alone, without the orbital moments that spin–orbit coupling brings. The real moments on plutonium, and their order, may be quite different, and in many such metals they vanish.", "DFT can miss strong correlation in the 5f bands of plutonium, so the real states at the Fermi level may be quite different.", "r²SCAN can give a metal moments that are too large, or that the real one lacks, and can choose the wrong order."], "structure": {"cell": {"a": 4.858, "c": 3.911}, "sites": [["Pu", "1a", 0, 0, 0], ["Ni", "2c", "1/3", "2/3", 0], ["Ni", "3g", 0.5, 0, 0.5]], "relaxed_in": "r²SCAN", "starting_structure": "a measured one from the Crystallography Open Database"}, "ground_state": {"method": "r²SCAN", "program": "dft", "energy_above_hull_meV_per_atom": 0, "magnetic_order": "ferrimagnetic"}, "notes_on_the_results": {"notes": ["The electrons changed their state as the atoms were moved, so the forces give no frequencies."]}, "run_times": {"this_calculation": ["r²SCAN finite-difference Γ-point phonons with their ground state, stopped by an error (6 atoms, 1,300 k-points, spin-polarised): 18 min on 16 vCPUs (Intel Xeon)."]}}